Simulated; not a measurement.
{"case": "C in place of Si at the interface of CoSi₂(001) on Si(001), sevenfold", "method": "The results below are calculated by density functional theory, and not measured. Each follows the name of its functional. The learned potential PET-MAD relaxed 227 starting structures. From its lowest, r²SCAN in our DFT code (PAW, 500 eV, Gaussian smearing of 0.1 eV) relaxed 18 to 0.02 eV/Å on a shifted 3×3 k-mesh, and gave the listed sites' values on 6×6. The slab has a dipole correction. Its two ends are held, at the distance that PET-MAD's relaxation or else the clean cell gave, unless r²SCAN's stress across it was over 0.3 GPa and so reset that. HSE06, also in our DFT code, ran on the whole cell at r²SCAN's structures. Its value is its difference from r²SCAN on 4×4, added to r²SCAN's. Taking that on 3×3 instead moves the energies and shifts that are given by up to 0.03 eV. For 5 of HSE06's sites our DFT code warned that a state with a gap or unpaired electrons might lie lower, which wasn't pursued. Band edges are the bulk crystal's in the same functional, placed in the cell by the potential at its atoms. For the lower density, only each region's lowest site, and any undistorted rival of a distorted one, were relaxed again by r²SCAN in a wider cell, with spin where they had it and values on 3×3. The meshes leave a change of under about 0.03 eV between the densities unresolved. A site has spin only where a moment is given. Nothing has spin–orbit coupling.", "check_against_measurements": "This method failed its check against measurements: r²SCAN missed 14 segregation and partition energies at silicides and germanides by 0.46 eV (root mean square), against 0.28 eV for guessing zero, though nearly all of those rest on one study each and about half weren't at equilibrium. Its shifts at the lowest site missed 22 measured changes in the effective barrier, mostly at unknown densities of dopant, by 0.26 eV, against 0.29 eV for guessing no change, and had the right sign for only 11 of the 15 that were 0.1 eV or more. No measurement tested the segregation energy from the semiconductor's interior, which site is lowest, the barriers themselves, or any value in HSE06 or at the lower density.", "numerical_checks": "In 24 cases at contacts, r²SCAN single points in VASP came within 0.08 eV of our DFT code's for one segregation energy each and any shift, and a finer k-mesh moved those by up to 0.04 eV. A longer search found no lower site for that energy but for a form of Se in Si that only a dense sheet can take. A slab thinner by a fifth moved four dopants' energies at one contact by up to 0.07 eV from the semiconductor's interior and 0.13 eV from the metal's.", "limits": "This is one ordered interface at 0 K, with one dopant atom in each cell. It has no steps, dislocations, vacancies, clusters or second phases, which can dominate a real sample, and nothing tests whether so much of the dopant would dissolve.", "interface": "Calculated figures here are r²SCAN's, unless another method is named. CoSi₂ (fluorite type, space group Fm-3m, with a = 5.32 Å before straining) is laid with its (001) face on Si(001), and its [1 0 0] direction along the semiconductor's [1 0 0]. The semiconductor has r²SCAN's own lattice, and the contact is strained to fit it, by +2.4% both along that direction and across it. That leaves it under a mean tension of 3.8 GPa, which a relaxed film lacks. That stress lowers a dopant's energy inside the contact by about 0.12 eV for each 5 Å³ that it adds, and does the opposite for one that shrinks the crystal. The Si ends in a plane of 4 Si, with 2 bonds between those atoms. The next plane has 4 Co, and the one over it 8 Si. The bonds from the semiconductor to the contact, up to 1.2 times the sum of the covalent radii, are 12 Si–Co of 2.31 to 2.33 Å and 4 Si–Si of 2.48 Å. Each Co atom at the interface has seven Si neighbours. The slab has 30 Å of the semiconductor under 14 Å of the contact. The contact's far face is held on the strained crystal's sites, and is bare. Hydrogen closes every bond of the semiconductor's far face. The learned potential PET-MAD searched over where each crystal ends and how the two lie, with single atoms of Co and Si added or removed, and r²SCAN relaxed 10 of its lowest structures. This one was picked for its whole plane of sevenfold Co, and lay about 0.1 J/m² over the lowest. Short anneals with that potential then found no lower arrangement of the same atoms. The search may have missed a lower structure, and kept only abrupt ones, so any mixing or further reaction of the two crystals is left out. The structure wasn't compared with a measured one.", "definitions": "The segregation energy is that of the cell with C on the lowest site found at the interface, less that with it on the lowest found in one side's interior, both in place of Si. It is negative where the dopant prefers the interface, which reaches from about 3.8 Å under the boundary to 3.8 Å over it. The boundary is the height at which Si, below, meets CoSi₂. The energies in sites count from that lowest site at the interface. Every cell is neutral and has one dopant, so in an interior too the dopants form a sheet. Its carriers can pass to the other side, 1 to 2 nm away, so that reference isn't a bulk crystal's at a set Fermi level. The shift is the doped cell's barrier for electrons less the clean cell's, from the electrostatic potential at the deep atoms of each side, so that it includes any band bending in the first 1 to 2 nm. The barrier for holes changes by as much the other way. A barrier lies between the Fermi level and a band edge of bulk Si, and is negative where the Fermi level is in that band. C was also tried in place of Co or as an interstitial, with DFT only where the potential put that near the lowest. Sites that replace different atoms are compared at the chemical potentials that the crystals Si and CoSi₂ set.", "warnings": ["In r²SCAN the fit leaves CoSi₂ under a mean tension of 3.8 GPa, which can move a misfitting dopant's energy there by tenths of an eV from a relaxed film's.", "Some of these results are doubtful; see the notes after them."], "dopant_density_in_1e14_per_cm2": 1.69, "segregation_energy_eV": {"from the interior of Si": {"r2SCAN": 0.05, "HSE06": 0.06}, "from the interior of CoSi₂": {"r2SCAN": -2.21, "HSE06": -2.17}}, "electron_barrier_shift_eV": {"r2SCAN": 0.04, "HSE06": 0.04}, "lowest_site_at_the_interface": {"relaxed_in": "r2SCAN", "place": "the third atomic layer of Si", "sort": "in place of Si", "height_over_the_boundary_A": -3.2, "neighbours": "4 Si at 2.01 to 2.03 Å", "replaces_atom": 86}, "partition_energy_eV": {"inside CoSi₂ less inside Si": {"r2SCAN": 2.26, "HSE06": 2.23}}, "barriers_eV": {"r2SCAN": {"clean": {"for electrons": 0.49, "for holes": 0.28}, "doped": {"for electrons": 0.53, "for holes": 0.24}}, "HSE06": {"clean": {"for electrons": 0.68, "for holes": 0.47}, "doped": {"for electrons": 0.72, "for holes": 0.43}}}, "at_a_lower_density_in_r2SCAN": {"dopant_density_in_1e14_per_cm2": 0.84, "segregation_energy_eV": {"from the interior of Si": 0.0, "from the interior of CoSi₂": -2.08}, "electron_barrier_shift_eV": 0.01, "neighbours_at_the_interface": "4 Si at 2.00 Å"}, "over_all_sorts_of_site_in_r2SCAN": {"lowest_sort": {"at the interface": "in place of Co", "inside Si": "in place of Si", "inside CoSi₂": "in place of Co"}, "segregation_energy_eV": {"from the interior of Si": -0.18, "from the interior of CoSi₂": -0.82}, "electron_barrier_shift_eV": 0.09}, "sites": [{"relaxed_in": "r2SCAN", "place": "the interior of Si", "sort": "in place of Si", "height_over_the_boundary_A": -16.8, "neighbours": "4 Si at 2.03 Å", "replaces_atom": 43, "counts_as_the_interface": false, "energy_eV": {"r2SCAN": -0.05, "HSE06": -0.06}}, {"relaxed_in": "r2SCAN", "place": "the seventh atomic layer of Si", "sort": "in place of Si", "height_over_the_boundary_A": -8.6, "neighbours": "4 Si at 2.02 to 2.03 Å", "replaces_atom": 49, "counts_as_the_interface": false, "energy_eV": {"r2SCAN": -0.08}}, {"relaxed_in": "r2SCAN", "place": "the third atomic layer of Si", "sort": "in place of Si", "height_over_the_boundary_A": -3.2, "neighbours": "4 Si at 2.01 to 2.03 Å", "replaces_atom": 86, "counts_as_the_interface": true, "energy_eV": {"r2SCAN": 0.0, "HSE06": 0.0}, "electron_barrier_shift_eV": {"r2SCAN": 0.04, "HSE06": 0.04}}, {"relaxed_in": "r2SCAN", "place": "the third atomic layer of Si", "sort": "in place of Si", "height_over_the_boundary_A": -3.0, "neighbours": "4 Si at 2.03 to 2.04 Å", "replaces_atom": 90, "counts_as_the_interface": true, "energy_eV": {"r2SCAN": 0.07, "HSE06": 0.04}, "electron_barrier_shift_eV": {"r2SCAN": 0.04, "HSE06": 0.04}}, {"relaxed_in": "r2SCAN", "place": "the second atomic layer of Si", "sort": "in place of Si", "height_over_the_boundary_A": -1.7, "neighbours": "4 Si at 2.01 to 2.14 Å and 1 Co at 2.14 Å", "replaces_atom": 87, "counts_as_the_interface": true, "energy_eV": {"r2SCAN": 0.41}, "electron_barrier_shift_eV": {"r2SCAN": 0.02}}, {"relaxed_in": "r2SCAN", "place": "the first atomic layer of Si", "sort": "in place of Si", "height_over_the_boundary_A": -0.7, "neighbours": "3 Si at 1.99 to 2.00 Å and 2 Co at 2.26 Å", "replaces_atom": 88, "counts_as_the_interface": true, "energy_eV": {"r2SCAN": 0.66}, "electron_barrier_shift_eV": {"r2SCAN": -0.05}}, {"relaxed_in": "r2SCAN", "place": "the interface", "sort": "as an interstitial", "height_over_the_boundary_A": 0.1, "neighbours": "2 Co at 1.74 Å and 1 Si at 1.94 Å", "counts_as_the_interface": true, "energy_eV": {"r2SCAN": 0.03}, "electron_barrier_shift_eV": {"r2SCAN": -0.05}}, {"relaxed_in": "r2SCAN", "place": "the first atomic layer of CoSi₂", "sort": "in place of Co", "height_over_the_boundary_A": 1.1, "neighbours": "4 Si at 1.87 to 1.99 Å", "replaces_atom": 101, "moved_off_that_site_A": 0.9, "counts_as_the_interface": true, "energy_eV": {"r2SCAN": -0.23, "HSE06": -0.43}, "electron_barrier_shift_eV": {"r2SCAN": 0.09, "HSE06": 0.14}}, {"relaxed_in": "r2SCAN", "place": "the interior of CoSi₂", "sort": "in place of Co", "height_over_the_boundary_A": 8.3, "neighbours": "4 Si at 2.04 to 2.10 Å", "replaces_atom": 131, "moved_off_that_site_A": 0.5, "counts_as_the_interface": false, "energy_eV": {"r2SCAN": 0.59}}, {"relaxed_in": "r2SCAN", "place": "the interior of CoSi₂", "sort": "in place of Si", "height_over_the_boundary_A": 10.0, "neighbours": "4 Co at 1.92 to 1.99 Å", "replaces_atom": 142, "moved_off_that_site_A": 0.5, "largest_move_of_another_atom_A": 0.7, "counts_as_the_interface": false, "energy_eV": {"r2SCAN": 2.25}}, {"relaxed_in": "r2SCAN", "place": "the interior of CoSi₂", "sort": "in place of Si", "height_over_the_boundary_A": 10.1, "neighbours": "4 Co at 1.87 to 1.97 Å and 1 Si at 2.13 Å", "replaces_atom": 149, "moved_off_that_site_A": 0.6, "largest_move_of_another_atom_A": 1.0, "counts_as_the_interface": false, "energy_eV": {"r2SCAN": 2.21, "HSE06": 2.17}}], "change_in_an_electrons_potential_energy": {"about": "In r²SCAN, with the dopant on that lowest site: the median over the other atoms in slices of 4 Å, against the deep atoms of Si.", "height_over_the_boundary_A": [-30, -26, -22, -18, -14, -10, -6, -2, 2, 6, 10, 14], "eV": [0.0, 0.0, 0.0, 0.0, 0.01, 0.0, 0.03, 0.06, -0.04, -0.04, -0.04, -0.04]}, "structures": {"about": "Cartesian positions in Å, both relaxed in r²SCAN. The doped one has the lowest site at the interface, and began from PET-MAD's relaxed structure. Atoms count from 1.", "cell": [[7.6993, 0.0, 0.0], [0.0, 7.6993, 0.0], [0.0, 0.0, 59.48]], "boundary_z": 38.18, "held_atoms": [1, 2, 9, 10, 17, 18, 25, 26, 33, 34, 35, 36, 37, 38, 39, 40, 146, 147, 148, 154, 155, 156, 162, 163, 164, 170, 171, 172], "clean": ["Si 1.599 5.771 7.873", "Si 1.946 7.696 9.159", "Si 3.868 3.846 10.517", "Si 3.832 5.771 11.877", "Si 5.757 1.921 13.237", "Si 5.760 3.846 14.598", "Si 7.685 7.695 15.959", "Si 7.686 1.921 17.321", "Si 1.598 1.921 7.873", "Si 1.947 3.846 9.159", "Si 3.867 7.696 10.517", "Si 3.832 1.921 11.877", "Si 5.757 5.771 13.238", "Si 5.760 7.696 14.598", "Si 7.686 3.845 15.959", "Si 7.686 5.770 17.320", "Si 5.449 5.771 7.873", "Si 5.796 7.695 9.159", "Si 0.018 3.846 10.518", "Si 7.681 5.771 11.877", "Si 1.907 1.921 13.237", "Si 1.911 3.846 14.598", "Si 3.836 7.695 15.959", "Si 3.837 1.921 17.321", "Si 5.449 1.921 7.873", "Si 5.797 3.846 9.158", "Si 0.018 7.695 10.518", "Si 7.681 1.921 11.877", "Si 1.907 5.771 13.238", "Si 1.911 7.696 14.598", "Si 3.836 3.845 15.959", "Si 3.837 5.770 17.320", "H 0.125 5.770 7.671", "H 2.165 5.771 6.500", "H 2.165 1.922 6.500", "H 0.125 1.922 7.671", "H 3.975 5.770 7.671", "H 6.015 5.771 6.500", "H 3.975 1.921 7.671", "H 6.015 1.921 6.500", "Si 1.912 5.770 18.681", "Si 1.913 7.694 20.043", "Si 3.838 3.846 21.404", "Si 3.840 5.770 22.767", "Si 5.765 1.920 24.123", "Si 5.766 3.842 25.487", "Si 7.691 7.698 26.848", "Si 7.692 1.920 28.217", "Si 1.918 5.770 29.559", "Si 1.920 7.683 30.931", "Si 3.845 3.857 32.292", "Si 1.912 1.920 18.682", "Si 1.913 3.846 20.042", "Si 3.838 7.694 21.404", "Si 3.840 1.920 22.763", "Si 5.765 5.770 24.129", "Si 5.766 7.697 25.487", "Si 7.691 3.841 26.848", "Si 7.692 5.770 28.201", "Si 1.918 1.920 29.581", "Si 1.920 3.857 30.931", "Si 3.845 7.683 32.292", "Si 5.762 5.770 18.681", "Si 5.763 7.694 20.043", "Si 7.688 3.846 21.404", "Si 7.689 5.770 22.767", "Si 1.915 1.920 24.123", "Si 1.916 3.842 25.487", "Si 3.841 7.699 26.848", "Si 3.843 1.920 28.217", "Si 5.768 5.770 29.559", "Si 5.769 7.682 30.931", "Si 7.694 3.857 32.292", "Si 5.762 1.921 18.682", "Si 5.763 3.846 20.043", "Si 7.688 7.694 21.404", "Si 7.689 1.920 22.763", "Si 1.915 5.770 24.128", "Si 1.916 7.697 25.487", "Si 3.842 3.841 26.848", "Si 3.843 5.770 28.201", "Si 5.768 1.920 29.581", "Si 5.769 3.857 30.931", "Si 7.694 7.683 32.292", "Si 3.846 5.770 33.680", "Si 5.771 1.920 34.978", "Si 5.773 3.821 36.381", "Si 7.698 0.709 37.637", "Si 3.846 1.920 33.625", "Si 5.771 5.770 35.058", "Si 5.773 0.019 36.381", "Si 7.698 3.131 37.637", "Si 7.696 5.770 33.680", "Si 1.921 1.920 34.978", "Si 1.923 3.821 36.381", "Si 3.848 0.709 37.637", "Si 7.696 1.920 33.625", "Si 1.921 5.770 35.058", "Si 1.923 0.019 36.381", "Si 3.848 3.131 37.637", "Co 5.773 3.785 38.724", "Si 7.698 3.821 40.020", "Si 5.776 5.769 39.961", "Co 3.849 1.920 41.366", "Si 5.774 1.919 42.620", "Si 3.850 3.871 42.597", "Co 1.926 7.679 43.889", "Co 5.773 0.054 38.724", "Si 7.698 0.018 40.020", "Si 5.774 1.920 40.096", "Co 3.851 5.769 41.255", "Si 5.775 5.769 42.556", "Si 3.850 7.667 42.597", "Co 1.926 3.858 43.888", "Co 1.924 3.786 38.724", "Si 3.849 3.821 40.020", "Si 1.926 5.769 39.961", "Co 7.699 1.919 41.366", "Si 1.925 1.919 42.620", "Si 7.700 3.871 42.597", "Co 5.775 7.679 43.889", "Co 1.924 0.054 38.724", "Si 3.849 0.018 40.020", "Si 1.925 1.920 40.096", "Co 7.700 5.769 41.256", "Si 1.926 5.769 42.556", "Si 7.700 7.667 42.597", "Co 5.775 3.858 43.888", "Si 3.850 -0.003 45.192", "Si 1.925 1.919 45.200", "Co 7.700 5.769 46.493", "Si 3.850 3.841 45.192", "Si 1.925 5.769 45.202", "Co 7.700 1.919 46.500", "Si 7.700 -0.003 45.192", "Si 5.775 1.919 45.200", "Co 3.850 5.769 46.493", "Si 7.700 3.841 45.192", "Si 5.775 5.769 45.202", "Co 3.850 1.919 46.500", "Si 1.925 5.768 47.794", "Si 7.699 7.688 47.800", "Co 5.775 3.844 49.102", "Si 7.699 3.842 50.396", "Si 5.774 5.768 50.394", "Co 3.849 1.918 51.686", "Si 5.774 1.919 52.980", "Si 3.849 3.843 52.980", "Si 1.925 1.919 47.794", "Si 7.699 3.849 47.800", "Co 5.775 7.693 49.102", "Si 7.699 7.694 50.396", "Si 5.774 1.919 50.393", "Co 3.849 5.768 51.686", "Si 5.774 5.768 52.980", "Si 3.849 7.693 52.980", "Si 5.775 5.768 47.794", "Si 3.850 7.688 47.800", "Co 1.925 3.844 49.102", "Si 3.850 3.842 50.396", "Si 1.924 5.768 50.394", "Co 0.000 1.918 51.686", "Si 1.924 1.919 52.980", "Si 0.000 3.843 52.980", "Si 5.775 1.919 47.795", "Si 3.850 3.849 47.800", "Co 1.925 7.693 49.102", "Si 3.850 7.694 50.396", "Si 1.924 1.919 50.393", "Co 0.000 5.768 51.686", "Si 1.924 5.768 52.980", "Si 0.000 7.693 52.980"], "doped": ["Si 1.599 5.771 8.097", "Si 1.946 7.696 9.383", "Si 3.868 3.846 10.742", "Si 3.832 5.771 12.102", "Si 5.757 1.921 13.464", "Si 5.760 3.847 14.825", "Si 7.686 7.695 16.186", "Si 7.686 1.921 17.547", "Si 1.598 1.921 8.098", "Si 1.947 3.846 9.383", "Si 3.867 7.696 10.742", "Si 3.832 1.921 12.103", "Si 5.756 5.771 13.464", "Si 5.760 7.696 14.826", "Si 7.686 3.847 16.186", "Si 7.687 5.771 17.548", "Si 5.449 5.771 8.097", "Si 5.796 7.695 9.383", "Si 0.018 3.846 10.743", "Si 7.681 5.771 12.103", "Si 1.907 1.921 13.463", "Si 1.910 3.846 14.824", "Si 3.834 7.696 16.186", "Si 3.835 1.921 17.547", "Si 5.449 1.921 8.097", "Si 5.797 3.846 9.383", "Si 0.017 7.696 10.743", "Si 7.681 1.921 12.103", "Si 1.907 5.771 13.463", "Si 1.910 7.696 14.824", "Si 3.834 3.847 16.186", "Si 3.834 5.771 17.548", "H 0.125 5.770 7.895", "H 2.165 5.771 6.724", "H 2.165 1.922 6.725", "H 0.125 1.922 7.895", "H 3.975 5.770 7.895", "H 6.015 5.771 6.724", "H 3.975 1.921 7.895", "H 6.015 1.921 6.724", "Si 1.911 5.771 18.913", "Si 1.912 7.698 20.274", "Si 3.840 3.844 21.633", "Si 3.841 5.771 22.991", "Si 5.763 1.921 24.374", "Si 5.764 3.855 25.731", "Si 7.704 7.689 27.079", "Si 7.698 1.922 28.425", "Si 1.915 5.771 29.892", "Si 1.916 7.751 31.224", "Si 3.902 3.802 32.524", "Si 1.911 1.921 18.910", "Si 1.912 3.844 20.274", "Si 3.840 7.697 21.632", "Si 3.844 1.921 22.998", "Si 5.763 5.771 24.357", "Si 5.764 7.686 25.732", "Si 7.703 3.854 27.078", "Si 7.722 5.771 28.456", "Si 1.916 1.922 29.798", "Si 1.917 3.792 31.224", "Si 3.901 7.742 32.524", "Si 5.761 5.771 18.907", "Si 5.762 7.696 20.268", "Si 7.683 3.844 21.633", "Si 7.685 5.771 22.991", "Si 1.913 1.921 24.347", "Si 1.914 3.847 25.703", "Si 3.824 7.688 27.079", "Si 3.831 1.922 28.425", "Si 5.765 5.772 29.754", "Si 5.766 7.689 31.103", "Si 7.631 3.802 32.524", "Si 5.761 1.921 18.906", "Si 5.762 3.846 20.268", "Si 7.683 7.697 21.632", "Si 7.681 1.921 22.997", "Si 1.913 5.771 24.345", "Si 1.914 7.695 25.703", "Si 3.824 3.854 27.079", "Si 3.808 5.771 28.456", "Si 5.765 1.922 29.762", "Si 5.766 3.854 31.102", "Si 7.631 7.742 32.524", "Si 3.872 5.772 33.803", "C 5.766 1.924 35.081", "Si 5.767 3.567 36.269", "Si 7.706 0.724 37.641", "Si 4.099 1.923 33.959", "Si 5.767 5.773 35.188", "Si 5.769 0.279 36.270", "Si 7.705 3.123 37.639", "Si 7.660 5.772 33.802", "Si 1.917 1.924 35.065", "Si 1.918 3.839 36.427", "Si 3.831 0.724 37.641", "Si 7.434 1.923 33.960", "Si 1.917 5.773 35.115", "Si 1.919 0.009 36.427", "Si 3.831 3.123 37.640", "Co 5.768 3.737 38.699", "Si 7.684 3.835 40.014", "Si 5.770 5.772 39.929", "Co 3.851 1.921 41.357", "Si 5.770 1.921 42.624", "Si 3.845 3.870 42.598", "Co 1.921 7.685 43.891", "Co 5.769 0.110 38.699", "Si 7.684 0.009 40.015", "Si 5.770 1.923 40.102", "Co 3.852 5.771 41.263", "Si 5.770 5.771 42.557", "Si 3.845 7.672 42.599", "Co 1.921 3.856 43.891", "Co 1.918 3.814 38.743", "Si 3.853 3.834 40.015", "Si 1.921 5.773 39.978", "Co 7.689 1.922 41.358", "Si 1.920 1.921 42.616", "Si 7.697 3.871 42.598", "Co 5.771 7.681 43.888", "Co 1.919 0.035 38.744", "Si 3.854 0.008 40.015", "Si 1.920 1.924 40.091", "Co 7.688 5.772 41.262", "Si 1.920 5.771 42.559", "Si 7.697 7.672 42.599", "Co 5.771 3.860 43.888", "Si 3.846 -0.003 45.193", "Si 1.922 1.921 45.200", "Co 7.698 5.769 46.495", "Si 3.846 3.844 45.192", "Si 1.922 5.770 45.200", "Co 7.695 1.920 46.501", "Si 7.696 -0.003 45.193", "Si 5.772 1.921 45.201", "Co 3.846 5.769 46.495", "Si 7.696 3.844 45.192", "Si 5.772 5.770 45.201", "Co 3.849 1.920 46.501", "Si 1.922 5.769 47.795", "Si 7.697 7.689 47.800", "Co 5.773 3.844 49.101", "Si 7.698 3.842 50.395", "Si 5.774 5.768 50.394", "Co 3.849 1.918 51.686", "Si 5.774 1.919 52.980", "Si 3.850 3.843 52.980", "Si 1.922 1.919 47.795", "Si 7.698 3.849 47.800", "Co 5.773 7.693 49.101", "Si 7.697 7.694 50.395", "Si 5.774 1.918 50.394", "Co 3.849 5.768 51.686", "Si 5.774 5.768 52.980", "Si 3.850 7.693 52.980", "Si 5.772 5.769 47.795", "Si 3.848 7.689 47.800", "Co 1.923 3.844 49.101", "Si 3.849 3.842 50.395", "Si 1.924 5.768 50.395", "Co 0.000 1.918 51.686", "Si 1.924 1.919 52.980", "Si 0.000 3.843 52.980", "Si 5.772 1.919 47.796", "Si 3.848 3.849 47.801", "Co 1.923 7.693 49.101", "Si 3.848 7.694 50.395", "Si 1.924 1.919 50.394", "Co 0.000 5.768 51.686", "Si 1.924 5.768 52.980", "Si 0.000 7.693 52.980"]}, "notes_on_the_results": {"warnings": ["At the interface r²SCAN puts C 0.23 eV lower in place of Co, so the main values aren't those of its lowest site.", "Inside CoSi₂, r²SCAN puts C 1.62 eV lower in place of Co, so the main value from there isn't counted from its lowest site."]}, "run_times": ["r²SCAN relaxation in our DFT code, 33 runs (172 to 344 atoms): 141 to 696 s each on 16 vCPUs (AMD EPYC).", "search of the dopant's sites with the learned potential PET-MAD (172 atoms): 948 s on 16 vCPUs (AMD EPYC).", "r²SCAN single point in our DFT code, 34 runs (2 to 344 atoms): 3 to 771 s each on 16 vCPUs (AMD EPYC).", "run in our DFT code that needed a larger machine, 6 runs (172 atoms): 400 to 484 s each on 32 vCPUs (AMD EPYC).", "HSE06 single point in our DFT code, 6 runs (172 atoms): 585 to 963 s each on 60 vCPUs (AMD EPYC, Intel Xeon).", "HSE06 single point in our DFT code, 6 runs (172 atoms): 284 to 362 s each on 32 vCPUs (AMD EPYC).", "HSE06 single point in our DFT code (2 atoms): 7 s on 16 vCPUs (AMD EPYC).", "HSE06 single point in our DFT code (3 atoms): 41 s on 16 vCPUs (AMD EPYC).", "r²SCAN band edges of a bulk crystal in our DFT code, 2 runs (2 atoms): 5 s each on 16 vCPUs (AMD EPYC).", "HSE06 band edges of a bulk crystal in our DFT code (2 atoms): 7 s on 16 vCPUs (AMD EPYC)."]}